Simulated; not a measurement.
{"formula": "C4H4N8", "space_group": "P2_1/c", "property": "spin–orbit splittings at the band edges", "method": {"name": "r²SCAN with spin–orbit coupling", "program": "dft", "known_error": "In our tests on 11 semiconductors with no atom heavier than tellurium, r²SCAN's split-off energies were typically 5% under the measured ones (in Carrier and Wei, arXiv:cond-mat/0403409), while its gaps are usually too narrow, and its spin splittings have had only one test against measurement (Sakano et al., arXiv:1205.3005)."}, "notes": ["The bands, and so the gap, were made self-consistent with spin–orbit coupling, with no atom moved.", "The crystal has an inversion, which with time reversal keeps every level twofold, so no band's spins are split.", "Coordinates of k are in the reciprocal axes of the conventional cell.", "The remaining notes are on the crystal's structure and ground state.", "In a crystal of molecules, the gap in r²SCAN+rVV10 was typically 35 to 45% narrower than by G₀W₀ in our tests."], "values": {"r²SCAN_gap_without_the_coupling_eV": 2.85, "r²SCAN_gap_with_the_coupling_eV": 2.85, "valence_top_at": "near k = (0.5, 0.42, 0)", "conduction_bottom_at": "near k = (0, 0.33, 0.04)", "valence_spin_splitting_meV": 0, "valence_spin_splitting_coefficient_α_eV_Å": 0, "conduction_spin_splitting_meV": 0, "conduction_spin_splitting_coefficient_α_eV_Å": 0}, "structure": {"cell": {"a": 4.894, "b": 6.447, "c": 10.865, "beta": 113.52}, "sites": [["C", "4e", 0.1986, 0.1655, 0.4439], ["C", "4e", 0.2733, 0.6717, 0.1917], ["H", "4e", 0.4121, 0.2089, 0.5201], ["H", "4e", 0.4999, 0.7275, 0.2387], ["N", "4e", 0.0571, 0.7189, 0.5924], ["N", "4e", 0.1129, 0.5336, 0.547], ["N", "4e", 0.1402, -0.0033, 0.3724], ["N", "4e", 0.1612, 0.5001, 0.2142]], "relaxed_in": "r²SCAN+rVV10", "starting_structure": "a measured one from the Crystallography Open Database"}, "ground_state": {"method": "r²SCAN+rVV10", "program": "dft", "energy_above_hull_meV_per_atom": 451, "magnetic_order": "none"}, "notes_on_the_results": {"notes": ["Without the coupling, neither edge is a threefold level that lies clear of the other bands, so no split-off energy is given.", "The remaining notes are on the crystal's structure and ground state.", "Its volume ends 7% smaller than in the measured structure from which it began. The calculation leaves out thermal and zero-point expansion."]}, "run_times": {"this_property": ["r²SCAN single point (32 atoms, 30 k-points): 11 s on 4 vCPUs (Intel Xeon).", "r²SCAN single point (32 atoms, 120 k-points): 8 s on 16 vCPUs (AMD EPYC).", "r²SCAN single point with band energies, 3 runs (32 atoms, 30 k-points): from 5 s (bands at 24 k-points) to 12 s (bands at 94 k-points) on 16 vCPUs (AMD EPYC), summing to 23 s.", "r²SCAN+SOC single point with band energies (32 atoms, 30 k-points, with a search for the band edges over many further k-points): 12 s on 16 vCPUs (AMD EPYC).", "Together these used 12 vCPU-minutes."]}}